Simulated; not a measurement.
{"formula": "Ag7Al", "space_group": "P4/mmm", "property": "plasma frequency and Fermi velocity", "method": {"name": "r²SCAN", "program": "The DFT code and BoltzTraP2 26.3.1", "known_error": "In our tests on 28 metals, its plasma frequencies missed the measured ones by 13% in the median and were mostly too high, most of all in the magnets Fe and FeSn, at 1.7 and 2.6 times the measured."}, "notes": ["BoltzTraP2 interpolated the bands from 918 irreducible k-points. The sums over the Fermi surface are at 300 K, without spin–orbit coupling. The plasma frequency is Drude's, unscreened. All electrons are taken to have one mean free path λ, which isn't calculated. Correlations that make electrons heavier are left out."], "structure": {"cell": {"a": 4.091, "c": 8.112}, "sites": [["Ag", "1a", 0, 0, 0], ["Ag", "1b", 0, 0, 0.5], ["Ag", "1c", 0.5, 0.5, 0], ["Ag", "4i", 0, 0.5, 0.2556], ["Al", "1d", 0.5, 0.5, 0.5]], "relaxed_in": "r²SCAN", "starting_structure": "a calculated one from the Alexandria database"}, "values": {"plasma_frequency_eV": 7.79, "rms_fermi_velocity_1e5_m_per_s": 12.0, "resistivity_times_mean_free_path_1e-16_ohm_m2": 10.0, "lowest_plasma_frequency_eV": 7.77, "highest_plasma_frequency_eV": 7.8, "resistivity_times_mean_free_path_along_best_axis_1e-16_ohm_m2": 9.79, "resistivity_times_mean_free_path_along_worst_axis_1e-16_ohm_m2": 10.5}, "ground_state": {"method": "r²SCAN", "program": "dft", "energy_above_hull_meV_per_atom": 25, "magnetic_order": "none"}, "notes_on_the_results": {"notes": ["The plasma frequency is 7.80 eV in the ab plane and 7.77 along c, with a root mean square of 7.79. On their own k-mesh, these sums have 0.27 states per eV and atom at the Fermi level.", "The resistivity times λ is 9.79 × 10⁻¹⁶ Ω m² in the ab plane and 10.5 along c, with a harmonic mean of 10.0."]}, "run_times": {"this_property": ["r²SCAN single point with band energies, 2 runs (8 atoms, 384 k-points): 18 s (bands at 65 k-points) and 21 s (bands at 160 k-points) on 4 vCPUs (Intel Xeon).", "r²SCAN single point with band energies, 5 runs (8 atoms, 384 k-points): from 5 s (bands at 354 k-points) to 25 s (bands at 320 k-points) on 16 vCPUs, summing to 92 s.", "BoltzTraP2, band interpolation and Boltzmann transport, 4 runs (8 atoms, 5 bands): from 9 s (160 irreducible k-points) to 15 s (918 irreducible k-points) on 4 vCPUs (AMD EPYC), summing to 43 s.", "Together these used 30 vCPU-minutes."]}}